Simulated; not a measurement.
{"formula": "Mg3Bi2", "space_group": "P-3m1", "property": "relaxed structure and ground state", "method": {"name": "LDA", "program": "dft", "in_general": "The crystal is relaxed with density functional theory in a plane-wave PAW code, using LDA, the local density approximation, with spin. DFT starts from a learned potential's guess (PET-MAD or PET-OMat) where that lies near the starting structure, and from the starting structure too where the guess goes far. A few collinear magnetic orders are tried wherever a moment survives, and the relaxation keeps the starting symmetry unless such an order lowers it. All this is at 0 K, for perfectly ordered crystals, without zero-point energy, spin–orbit coupling, a Hubbard U or long-range dispersion forces.", "caveats": ["Its PAW files were made for PBE, and in tests two programs' LDA formation energies typically differed by 0.01 eV per atom, and by 0.02 in oxides."]}, "values": {"volume_Å3_per_atom": 26.68, "density_g_per_cm3": 6.11, "formation_energy_eV_per_atom": -0.269, "band_gap_eV": 0.0, "magnetic_order": "none"}, "structure": {"cell": {"a": 4.604, "c": 7.269}, "sites": [["Mg", "1a", 0, 0, 0], ["Mg", "2d", "1/3", "2/3", 0.3717], ["Bi", "2d", "1/3", "2/3", 0.7805]], "relaxed_in": "LDA", "starting_structure": "a calculated one from the Materials Project", "before_relaxation": {"space_group": "P-3m1", "cell": {"a": 4.676, "c": 7.407}, "sites": [["Mg", "1a", 0, 0, 0], ["Mg", "2d", "1/3", "2/3", 0.37], ["Bi", "2d", "1/3", "2/3", 0.777]]}}, "notes_on_the_results": {"notes": ["Relaxed Mg₃Bi₂: space group P-3m1, 5 atoms in the primitive cell, 26.68 Å³ per atom, 6.11 g/cm³", "Neighbours: Mg1 has 6 Bi at 3.10 Å [octahedron, angles 84 to 96°]. Mg2 has 4 Bi (3 at 2.88 and 1 at 2.97 Å) and 3 Mg at 3.25 Å. Bi has 7 Mg (3 at 2.88, 1 at 2.97 and 3 at 3.10 Å).", "Formation energy: −0.269 eV per atom, from hcp Mg (space group P6_3/mmc) and rhombohedral Bi (space group R-3m).", "Magnetism: no moments survive from a start with parallel spins.", "Band gap (LDA): none, as the valence and conduction bands overlap, by at least 0.13 eV. The density of states at the Fermi level, averaged over about 0.1 eV, is 0.05 per eV per atom."]}, "run_times": {"this_calculation": ["LDA single point, 4 runs (5 atoms): from 3 s (100 k-points, spin-polarised) to 5 s (847 k-points) on 4 vCPUs (AMD EPYC), summing to 15 s.", "LDA relaxation (5 atoms, 320 k-points, 4 steps): 5 s on 4 vCPUs (AMD EPYC).", "LDA single point with band energies, 3 runs (5 atoms, 450 k-points): from 4 s (bands at 21 k-points) to 16 s (bands at 44 k-points) on 4 vCPUs, summing to 28 s.", "LDA single point with band energies (5 atoms, 450 k-points, bands at 668 k-points): 13 s on 16 vCPUs (Intel Xeon).", "Together these used 6.7 vCPU-minutes."]}}